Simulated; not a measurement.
{"material": "amorphous SiO₂/largely crystalline HfO₂ with an oxide layer of 50% Be and 50% Ti", "family": "dipole layers between amorphous silica and largely crystalline hafnia", "design": {"dopant": "Ti", "codopant": "Be", "share": 50}, "added_cations_1e14_per_cm2": {"Be": 3.63, "Ti": 3.63}, "method": "Learned potentials made this structure. NEP89 quenched the two films, and PET-MAD relaxed them, and then, with every mass set to 25 u, melted the middle of the stack at 5000 K, held it at 3200 K for 4.5 ps, cooled it to 1400 K in 9 ps and then to 100 K, and relaxed it. r²SCAN at 500 eV (PAW, Γ point, dipole correction) then relaxed it for up to 12 steps, towards 0.12 eV/Å. Atoms tagged 0 stayed where the potentials put them, and those tagged 2 moved as one body. The undoped stacks' and crystalline oxides' values were calculated beforehand in the DFT code, with the same PAW files. A threshold shift is the vacuum step of a blank, which is the same stack with a layer of HfO₂, less this stack's.", "check_against_measurements": "This method missed its check: for six elements, differences between mean shifts were 0.32 V off, where 0.25 was allowed and predicting no change gives 0.44. That supports a large change's direction, and not its size. The other quantities are unchecked. No measured shift was compared for Be. Measured with Ti alone, in other stacks: about +0.25 V for 1 nm of its oxide (Maeng et al., Applied Physics Letters 96, 082905, 2010).", "limits": "There is no silicon channel, gate metal or fixed charge, and the layer was put at the interface by hand. The potentials have no explicit long-range electrostatics. PET-MAD's energies favour large dipoles more than r²SCAN's do, so it probably exaggerates differences between layers. The slab's free faces can set its gap. The melt's height is fixed by an assumed volume for each oxide, which the added thickness mostly repeats.", "note": "This is one small glass. Its step scatters from glass to glass by 0.6 to 1.2 V, depending on the layer, so only the mean of many is a prediction. A state's shares are as the DFT code divides it among the atoms, and another division would give other shares.", "zero_of_the_shifts": "The blank only adds HfO₂ to HfO₂, which should shift nothing, yet its vacuum step lies 0.26 ± 0.05 V from that of the stack with no layer, for an unknown cause. So the zero of these shifts is unsure by about that much, and those from the blank were mostly more negative than the measured ones.", "threshold_shift_of_all_cells_V": {"mean": 0.081, "standard_error": 0.068, "cells": 128, "mean_from_the_stack_with_no_layer": 0.345}, "r2SCAN": {"vacuum_step_hafnia_less_silica_eV": -1.861, "slab_gap_eV": 2.907, "highest_filled_state_shares": {"O": 0.94, "Si": 0.04, "Hf": 0.0, "Ti": 0.0, "Be": 0.02}, "lowest_empty_state_shares": {"O": 0.17, "Si": 0.01, "Hf": 0.0, "Ti": 0.81, "Be": 0.01}, "threshold_shift_V": 0.571, "largest_force_left_eV_per_angstrom": 0.098, "dopants": {"Be": {"effective_coordination_number": 3.12, "oxygen_bond_angstrom": 1.582, "share_of_its_oxygens_on_Si": 0.71, "share_of_its_oxygens_on_Hf": 0.36}, "Ti": {"effective_coordination_number": 4.22, "oxygen_bond_angstrom": 1.865, "share_of_its_oxygens_on_Si": 0.41, "share_of_its_oxygens_on_Hf": 0.47}}, "Si_O_Si_bridges": 40, "oxygens_on_one_Si": 16, "O_O_bonds": 0}, "structure_from_the_learned_potentials": {"cell_angstrom": [10.5, 10.5, 28.0], "elements": "O O O Si O Si Si Si Si O O O Si O O Si O O Si O Si O O Si O Si O Si O Si O O O O O Si O O Si O Si O O O O O O Si O O O O O O O Si O Si Si Si Si O Si O O O O O Si O O O O Hf O Hf Hf O O O O O O O O O Hf Hf O O O Hf O Hf O O O O Hf O Hf O O O Hf O Hf Hf O O O O Hf Hf Hf O Hf Hf O Hf O O O Hf Hf Hf O O O Hf O Hf O O O O O O O O Hf O O O Ti O O Be O Be O Ti O O Ti Ti O O O Be O O O Be", "tags": "10100111100101111100001100001000111111010101001000010001111010110101010022122122122221112121112222212211211121221221111211112212122111212111122211111111111111111111", "positions_angstrom": [[2.83, 5.189, 10.09], [8.64, 5.703, 7.466], [2.229, 9.807, 9.048], [5.654, 4.928, 6.656], [6.681, 10.021, 8.766], [5.962, 1.002, 9.089], [9.562, 6.351, 15.395], [2.916, 6.377, 11.164], [1.593, 4.809, 9.145], [6.353, 4.644, 8.103], [8.553, 8.902, 7.348], [3.934, 3.322, 17.028], [1.719, 0.686, 8.447], [7.819, 0.733, 11.942], [9.809, 4.542, 12.386], [8.992, 10.263, 11.388], [4.852, 0.4, 10.11], [8.562, 8.896, 12.089], [2.967, 1.622, 5.878], [2.766, 3.223, 5.567], [8.082, 9.222, 8.845], [2.188, 3.916, 7.936], [7.903, 7.861, 9.751], [0.629, 1.525, 11.212], [8.873, 7.211, 5.319], [7.969, 4.474, 8.313], [9.904, 9.843, 5.307], [2.728, 4.519, 6.521], [0.222, 6.334, 14.227], [0.227, 0.651, 5.848], [0.451, 7.987, 6.689], [4.494, 1.259, 5.385], [7.5, 3.31, 12.387], [9.039, 10.173, 9.746], [8.441, 4.463, 9.864], [3.043, 8.431, 9.173], [1.361, 1.551, 9.771], [5.448, 8.93, 11.66], [8.563, 2.838, 5.925], [9.723, 2.36, 11.079], [8.208, 5.837, 5.895], [6.771, 2.104, 9.991], [2.876, 1.287, 7.472], [5.474, 1.749, 12.357], [8.455, 3.114, 7.539], [5.592, 3.574, 5.791], [1.807, 6.793, 17.331], [9.53, 8.482, 6.135], [0.432, 0.506, 7.464], [6.58, 5.996, 5.848], [1.726, 0.815, 5.186], [2.412, 7.762, 10.525], [4.114, 5.325, 6.782], [0.811, 6.047, 8.475], [7.326, 1.817, 5.51], [8.328, 7.49, 11.317], [1.587, 2.008, 12.428], [2.225, 1.174, 13.677], [5.479, 7.377, 12.304], [1.43, 6.865, 7.223], [6.899, 2.035, 11.632], [1.761, 5.754, 6.072], [9.635, 3.972, 10.856], [0.534, 4.155, 10.111], [8.563, 4.352, 5.24], [4.476, 6.38, 11.54], [5.712, 1.647, 7.624], [4.614, 8.392, 9.237], [5.797, 2.002, 6.053], [9.718, 6.737, 11.452], [2.737, 7.598, 7.853], [9.898, 2.016, 5.544], [8.236, 3.08, 21.001], [9.709, 10.079, 22.385], [1.439, 2.719, 16.869], [9.711, 3.079, 22.385], [1.872, 8.329, 21.282], [6.832, 8.424, 19.066], [0.505, 4.827, 22.753], [2.985, 6.579, 20.998], [8.437, 5.167, 15.066], [5.706, 6.581, 20.804], [8.564, 1.33, 22.814], [3.313, 4.829, 22.812], [8.234, 6.582, 21.002], [3.124, 0.043, 12.934], [5.317, 3.076, 18.651], [3.117, 5.163, 17.322], [0.504, 8.33, 22.756], [4.764, 7.439, 13.772], [5.705, 10.079, 20.804], [5.372, 10.106, 18.659], [5.446, 10.11, 14.199], [7.938, 8.475, 17.144], [0.459, 3.078, 20.797], [5.753, 1.329, 22.761], [2.987, 3.079, 20.997], [8.565, 8.331, 22.814], [4.459, 3.078, 22.388], [4.4, 1.303, 18.776], [7.122, 1.33, 21.289], [3.312, 1.33, 22.811], [4.427, 4.96, 18.88], [1.12, 0.311, 14.677], [7.124, 4.83, 21.288], [9.497, 0.204, 17.24], [5.67, 6.637, 18.711], [0.374, 9.943, 18.616], [0.456, 10.078, 20.798], [6.881, 4.783, 19.199], [0.457, 6.58, 20.799], [8.566, 4.832, 22.813], [8.217, 4.698, 17.654], [7.12, 8.331, 21.291], [1.874, 4.828, 21.282], [8.452, 1.908, 15.242], [8.74, 3.547, 13.922], [0.01, 1.718, 15.785], [0.074, 3.038, 14.429], [4.456, 10.079, 22.388], [1.6, 9.659, 17.053], [6.8, 10.234, 17.132], [4.318, 6.809, 17.111], [0.294, 6.572, 18.661], [1.873, 1.33, 21.281], [9.71, 6.58, 22.385], [6.979, 1.411, 19.11], [5.754, 4.828, 22.758], [1.618, 8.35, 19.201], [4.457, 6.578, 22.388], [5.708, 3.078, 20.803], [7.785, 1.451, 17.2], [9.618, 8.229, 18.459], [1.123, 1.294, 19.151], [3.312, 8.329, 22.81], [4.244, 8.352, 19.094], [0.504, 1.33, 22.753], [6.479, 8.127, 15.774], [1.729, 4.781, 18.966], [6.764, 3.229, 17.149], [0.492, 3.172, 18.7], [2.984, 10.08, 20.998], [8.233, 10.08, 21.001], [5.752, 8.329, 22.763], [4.97, 8.677, 15.213], [1.908, 6.145, 12.456], [2.476, 8.294, 15.025], [2.898, 2.569, 16.169], [9.4, 2.821, 17.493], [1.694, 9.555, 15.506], [2.774, 5.324, 15.26], [3.017, 8.281, 17.69], [7.352, 6.509, 17.478], [9.986, 5.746, 16.866], [4.883, 0.067, 12.56], [2.161, 6.618, 14.306], [7.004, 6.849, 12.077], [2.991, 2.038, 14.766], [4.233, 9.488, 16.87], [0.049, 5.991, 12.51], [9.638, 4.834, 19.096], [9.138, 7.868, 15.639], [0.029, 0.112, 11.752], [5.279, 9.376, 10.093]]}, "structure_after_r2SCAN": {"cell_angstrom": [10.5, 10.5, 28.0], "elements": "O O O Si O Si Si Si Si O O O Si O O Si O O Si O Si O O Si O Si O Si O Si O O O O O Si O O Si O Si O O O O O O Si O O O O O O O Si O Si Si Si Si O Si O O O O O Si O O O O Hf O Hf Hf O O O O O O O O O Hf Hf O O O Hf O Hf O O O O Hf O Hf O O O Hf O Hf Hf O O O O Hf Hf Hf O Hf Hf O Hf O O O Hf Hf Hf O O O Hf O Hf O O O O O O O O Hf O O O Ti O O Be O Be O Ti O O Ti Ti O O O Be O O O Be", "tags": "10100111100101111100001100001000111111010101001000010001111010110101010022122122122221112121112222212211211121221221111211112212122111212111122211111111111111111111", "positions_angstrom": [[2.919, 5.232, 9.998], [8.64, 5.703, 7.466], [2.261, 9.828, 9.055], [5.654, 4.928, 6.656], [6.681, 10.021, 8.766], [6.014, 1.043, 9.078], [9.73, 6.6, 15.22], [3.073, 6.396, 11.08], [1.634, 4.832, 9.131], [6.353, 4.644, 8.103], [8.553, 8.902, 7.348], [4.135, 3.589, 16.812], [1.719, 0.686, 8.447], [7.827, 0.81, 11.909], [9.87, 4.707, 12.313], [9.008, 10.339, 11.369], [4.928, 0.418, 10.121], [8.591, 8.98, 12.087], [2.967, 1.622, 5.878], [2.766, 3.223, 5.567], [8.082, 9.222, 8.845], [2.188, 3.916, 7.936], [7.91, 7.885, 9.767], [0.632, 1.621, 11.17], [8.873, 7.211, 5.319], [7.969, 4.474, 8.313], [9.904, 9.843, 5.307], [2.728, 4.519, 6.521], [0.404, 6.555, 14.08], [0.227, 0.651, 5.848], [0.451, 7.987, 6.689], [4.494, 1.259, 5.385], [7.56, 3.423, 12.328], [9.029, 10.205, 9.731], [8.478, 4.521, 9.846], [3.117, 8.475, 9.115], [1.344, 1.589, 9.729], [5.541, 8.927, 11.512], [8.563, 2.838, 5.925], [9.727, 2.457, 11.079], [8.208, 5.837, 5.895], [6.836, 2.155, 9.939], [2.876, 1.287, 7.472], [5.5, 1.877, 12.249], [8.455, 3.114, 7.539], [5.592, 3.574, 5.791], [1.977, 7.047, 17.153], [9.53, 8.482, 6.135], [0.432, 0.506, 7.464], [6.58, 5.996, 5.848], [1.726, 0.815, 5.186], [2.603, 7.823, 10.517], [4.114, 5.325, 6.782], [0.811, 6.047, 8.475], [7.326, 1.817, 5.51], [8.406, 7.564, 11.323], [1.621, 2.175, 12.322], [2.351, 1.354, 13.519], [5.57, 7.417, 12.217], [1.43, 6.865, 7.223], [6.955, 2.142, 11.588], [1.761, 5.754, 6.072], [9.682, 4.061, 10.826], [0.609, 4.185, 10.132], [8.563, 4.352, 5.24], [4.64, 6.354, 11.438], [5.712, 1.647, 7.624], [4.683, 8.476, 9.054], [5.797, 2.002, 6.053], [9.839, 6.893, 11.398], [2.737, 7.598, 7.853], [9.898, 2.016, 5.544], [8.381, 3.354, 20.802], [9.855, 10.353, 22.186], [1.635, 3.023, 16.694], [9.857, 3.354, 22.186], [2.018, 8.603, 21.083], [6.982, 8.693, 18.863], [0.651, 5.102, 22.554], [3.131, 6.853, 20.798], [8.587, 5.408, 14.961], [5.852, 6.855, 20.605], [8.71, 1.605, 22.615], [3.458, 5.104, 22.613], [8.379, 6.857, 20.802], [3.182, 0.207, 12.729], [5.498, 3.335, 18.439], [3.275, 5.403, 17.166], [0.65, 8.604, 22.557], [4.758, 7.519, 13.643], [5.85, 10.354, 20.605], [5.531, 10.371, 18.45], [5.508, 10.19, 13.944], [8.082, 8.724, 16.926], [0.604, 3.353, 20.598], [5.899, 1.603, 22.562], [3.133, 3.354, 20.798], [8.71, 8.606, 22.615], [4.604, 3.352, 22.188], [4.567, 1.568, 18.571], [7.268, 1.605, 21.09], [3.457, 1.604, 22.612], [4.593, 5.215, 18.702], [1.255, 0.52, 14.529], [7.269, 5.104, 21.088], [9.682, 0.494, 17.079], [5.827, 6.895, 18.51], [0.536, 10.212, 18.427], [0.602, 10.352, 20.599], [7.042, 5.045, 18.999], [0.602, 6.854, 20.6], [8.711, 5.106, 22.614], [8.388, 4.963, 17.458], [7.266, 8.605, 21.092], [2.02, 5.102, 21.083], [8.62, 2.093, 15.069], [8.822, 3.759, 13.834], [0.198, 1.984, 15.638], [0.187, 3.34, 14.334], [4.602, 10.353, 22.189], [1.768, 9.914, 16.877], [6.969, 10.49, 16.93], [4.476, 7.06, 16.926], [0.449, 6.854, 18.468], [2.019, 1.604, 21.082], [9.855, 6.854, 22.186], [7.13, 1.68, 18.916], [5.899, 5.103, 22.559], [1.772, 8.616, 19.011], [4.602, 6.852, 22.189], [5.854, 3.353, 20.604], [7.959, 1.698, 17.007], [9.78, 8.502, 18.241], [1.282, 1.567, 18.952], [3.457, 8.604, 22.611], [4.396, 8.62, 18.906], [0.65, 1.604, 22.554], [6.606, 8.349, 15.576], [1.894, 5.055, 18.794], [6.953, 3.486, 16.949], [0.657, 3.452, 18.507], [3.13, 10.354, 20.799], [8.379, 10.355, 20.802], [5.898, 8.604, 22.564], [5.058, 8.842, 15.036], [2.046, 6.187, 12.354], [2.646, 8.52, 14.9], [3.074, 2.848, 15.965], [9.575, 3.09, 17.299], [1.841, 9.777, 15.34], [2.926, 5.534, 15.112], [3.171, 8.54, 17.501], [7.51, 6.772, 17.295], [10.165, 6.027, 16.694], [4.928, 0.171, 12.294], [2.378, 6.83, 14.142], [7.114, 6.893, 12.112], [3.126, 2.232, 14.591], [4.399, 9.738, 16.675], [0.21, 6.136, 12.423], [9.801, 5.11, 18.908], [9.285, 8.117, 15.43], [0.039, 0.216, 11.734], [5.413, 9.373, 9.949]]}, "run_times": ["melt and quench of 2 cells with the learned potential PET-MAD, 64 runs (164 atoms): 2,217 to 6,527 s each on 4 vCPUs (AMD EPYC, Intel Xeon).", "r²SCAN relaxation, 128 runs (164 atoms): 104 to 839 s each on 16 vCPUs (AMD EPYC, Intel Xeon).", "HSE06 single point, 4 runs (164 atoms): 380 to 562 s each on 16 vCPUs (AMD EPYC)."]}